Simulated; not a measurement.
{"formula": "LaRhSbO6", "space_group": "P312", "property": "band gap and magnetic moments under pressure", "method": {"name": "r²SCAN, from cells of slightly less and more volume with the shape and atoms relaxed, at 0 K", "program": "dft", "known_error": "In our tests of r²SCAN on nine mostly stiff crystals without moments, the gap's dE/d ln V was on average 1.0 eV from the measured one and its dE/dP 7 meV per GPa, though a soft crystal's error per GPa can be many times that, and those tests say nothing of a magnet's slopes."}, "notes": ["The slopes leave out spin–orbit coupling, which can change them.", "The remaining notes are on the crystal's structure and ground state.", "The magnetic orders were compared without spin–orbit coupling, which is strong on Rh, and can change which is lowest.", "r²SCAN can choose the wrong magnetic order, or give one to a crystal that really has none."], "caution": "Some of these results are doubtful; see the notes after them.", "structure": {"cell": {"a": 5.247, "c": 5.215}, "sites": [["La", "1a", 0, 0, 0], ["Rh", "1d", "1/3", "2/3", 0.5], ["Sb", "1f", "2/3", "1/3", 0.5], ["O", "6l", -0.0002, 0.3676, 0.2896]], "relaxed_in": "r²SCAN", "starting_structure": "a calculated one, made by putting other elements into a structure from the Materials Project or the Crystallography Open Database and relaxing it with the learned potential PET-OMat"}, "values": {"gap_slope_with_pressure_meV_per_GPa": -4.9, "gap_slope_with_log_volume_eV": 0.69, "least_direct_gap_slope_with_log_volume_eV": 0.79, "log_moment_slope_with_log_volume": 0.14, "hydrostatic_bulk_modulus_GPa": 140}, "ground_state": {"method": "r²SCAN", "program": "dft", "energy_above_hull_meV_per_atom": 41, "band_gap_eV": 0.26, "band_gap_with_spin_orbit_eV": 0.25, "magnetic_order": "ferromagnetic", "kind_of_order_is_decided_in_this_method": false}, "notes_on_the_results": {"notes": ["With 1% less and more volume (steps of 0.01 in ln V), and the shape and atoms relaxed, in the same magnetic order, the pressure changes by +1.43 and −1.38 GPa, which is a bulk modulus of 140 GPa. Each 1% of volume changes a by 0.22% and c by 0.57%.", "The r²SCAN gap changes by −7 meV when squeezed and by +7 meV when stretched, so dE/d ln V is 0.69 eV and dE/dP is −4.9 meV per GPa.", "The least direct gap changes by −8 meV when squeezed and by +8 meV when stretched, so its dE/d ln V is 0.79 eV and its dE/dP is −5.6 meV per GPa.", "The integral of the spin density's size, which is 0.12 μB per atom, changes by −0.14% when squeezed and by +0.14% when stretched, so d ln m/d ln V is 0.14. The net moment doesn't change.", "A slope of under 1 eV in the volume is within the method's error, so even its sign is unsure.", "The remaining notes are on the crystal's structure and ground state.", "The magnetic order is undecided, since the lowest states are too close to rank with confidence.", "A distortion to a lower symmetry strains the crystal by up to 1.2% and shifts atoms by up to 0.05 Å, which is averaged out in the structure that is given.", "Without a U, the gap in r²SCAN of a compound with moments on an open d shell can be several times too narrow."]}, "run_times": {"this_property": ["r²SCAN relaxation in a fixed cell, 7 runs (9 atoms, 300 k-points, spin-polarised): from 16 s (2 steps) to 44 s (7 steps) on 16 vCPUs (AMD EPYC), summing to 3.6 min.", "r²SCAN single point with band energies, 3 runs (9 atoms, 300 k-points, bands at 273 k-points, spin-polarised): 26 to 29 s each on 16 vCPUs (AMD EPYC), summing to 81 s.", "Together these used 80 vCPU-minutes."]}}